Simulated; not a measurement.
{"formula": "Ca2ScTcO6", "space_group": "P2_1/c", "property": "band gap", "method": {"name": "HSE06, without phonons or spin–orbit coupling", "program": "dft", "known_error": "In our one test on a magnet of a 4d or 5d metal HSE06's gap was about 2 eV wider than the measured one, and in 44 magnetic insulators of 3d metals it missed by 0.7 eV on average."}, "notes": ["The least direct gap is taken within one spin.", "HSE06's band edges were sought on its k-mesh, at points where the ground state's bands lie at or near their edges, and where its own levels pointed to a narrower gap. So a place that symmetry doesn't fix is usually taken from those bands, and is only rough.", "Coordinates of k are in the reciprocal axes of the conventional cell.", "The remaining notes are on the crystal's structure and ground state.", "Without a U, r²SCAN can turn an insulating oxide or halide with moments into a metal.", "r²SCAN can give a metal moments that are too large, or that the real one lacks, and can choose the wrong order."], "caution": "Some of these results are doubtful; see the notes after them.", "values": {"band_gap_eV": 1.3, "gap_type": "indirect", "valence_top_at": "zone-boundary point k = (0.5, 0.5, −1)", "conduction_bottom_at": "Γ", "least_direct_gap_eV": 1.42, "least_direct_gap_at": "near k = (0.5, 0.39, −1)"}, "structure": {"cell": {"a": 5.456, "b": 5.617, "c": 9.503, "beta": 125.27}, "sites": [["Ca", "4e", 0.2634, 0.0521, 0.7483], ["Sc", "2a", 0, 0, 0], ["Tc", "2d", 0.5, 0, 0.5], ["O", "4e", 0.1663, 0.029, 0.2593], ["O", "4e", 0.2597, 0.7004, 0.0505], ["O", "4e", 0.3589, 0.2154, 0.0507]], "relaxed_in": "r²SCAN", "starting_structure": "a calculated one from the Alexandria database"}, "ground_state": {"method": "r²SCAN", "program": "dft", "energy_above_hull_meV_per_atom": 0, "band_gap_eV": 0.0, "magnetic_order": "ferromagnetic", "kind_of_order_is_decided_in_this_method": false}, "notes_on_the_results": {"notes": ["Both edges belong to the majority spin.", "HSE06 can hold up moments and open a false gap in a compound of a 4d or 5d metal that is really a metal, as many ruthenates and molybdates are.", "The structure was relaxed as a metal's, since r²SCAN leaves it no gap.", "The remaining notes are on the crystal's structure and ground state.", "The magnetic order is undecided, since the lowest states are too close to rank with confidence."]}, "run_times": {"this_property": ["HSE06 single point with band energies (20 atoms, 64 k-points, bands at 7 k-points, spin-polarised): 92 s on 16 vCPUs (AMD EPYC)."]}}